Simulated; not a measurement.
{"material": "amorphous SiO₂/largely crystalline HfO₂ with an oxide layer of 75% In and 25% Sr", "family": "dipole layers between amorphous silica and largely crystalline hafnia", "design": {"dopant": "In", "codopant": "Sr", "share": 25}, "added_cations_1e14_per_cm2": {"In": 5.44, "Sr": 1.81}, "method": "Learned potentials made this structure. NEP89 quenched the two films, and PET-MAD relaxed them, and then, with every mass set to 25 u, melted the middle of the stack at 5000 K, held it at 3200 K for 4.5 ps, cooled it to 1400 K in 9 ps and then to 100 K, and relaxed it. r²SCAN at 500 eV (PAW, Γ point, dipole correction) then relaxed it for up to 12 steps, towards 0.12 eV/Å. Atoms tagged 0 stayed where the potentials put them, and those tagged 2 moved as one body. The undoped stacks' and crystalline oxides' values were calculated beforehand in the DFT code, with the same PAW files. A threshold shift is the vacuum step of a blank, which is the same stack with a layer of HfO₂, less this stack's.", "check_against_measurements": "This method missed its check: for six elements, differences between mean shifts were 0.32 V off, where 0.25 was allowed and predicting no change gives 0.44. That supports a large change's direction, and not its size. The other quantities are unchecked. No measured shift was compared for In. Measured with Sr alone, in other stacks: the most negative of five caps of unknown dose (Kirsch et al., Applied Physics Letters, 2008), whose shifts were 0.25 to 0.6 V in size (Sivasubramani et al., VLSI Symposium 2007).", "limits": "There is no silicon channel, gate metal or fixed charge, and the layer was put at the interface by hand. The potentials have no explicit long-range electrostatics. PET-MAD's energies favour large dipoles more than r²SCAN's do, so it probably exaggerates differences between layers. The slab's free faces can set its gap. The melt's height is fixed by an assumed volume for each oxide, which the added thickness mostly repeats.", "note": "This is one small glass. Its step scatters from glass to glass by 0.6 to 1.2 V, depending on the layer, so only the mean of many is a prediction. A state's shares are as the DFT code divides it among the atoms, and another division would give other shares.", "zero_of_the_shifts": "The blank only adds HfO₂ to HfO₂, which should shift nothing, yet its vacuum step lies 0.26 ± 0.05 V from that of the stack with no layer, for an unknown cause. So the zero of these shifts is unsure by about that much, and those from the blank were mostly more negative than the measured ones.", "threshold_shift_of_all_cells_V": {"mean": -0.549, "standard_error": 0.076, "cells": 127, "mean_from_the_stack_with_no_layer": -0.278}, "r2SCAN": {"vacuum_step_hafnia_less_silica_eV": 0.42, "slab_gap_eV": 1.154, "highest_filled_state_shares": {"O": 0.95, "Si": 0.0, "Hf": 0.05, "Sr": 0.0, "In": 0.0}, "lowest_empty_state_shares": {"O": 0.47, "Si": 0.05, "Hf": 0.0, "Sr": 0.0, "In": 0.48}, "threshold_shift_V": -2.039, "largest_force_left_eV_per_angstrom": 0.348, "dopants": {"In": {"effective_coordination_number": 4.88, "oxygen_bond_angstrom": 2.157, "share_of_its_oxygens_on_Si": 0.48, "share_of_its_oxygens_on_Hf": 0.48}, "Sr": {"effective_coordination_number": 5.01, "oxygen_bond_angstrom": 2.612, "share_of_its_oxygens_on_Si": 0.46, "share_of_its_oxygens_on_Hf": 0.54}}, "Si_O_Si_bridges": 43, "oxygens_on_one_Si": 11, "O_O_bonds": 0}, "structure_from_the_learned_potentials": {"cell_angstrom": [10.5, 10.5, 29.0], "elements": "O O O O O O Si Si O Si Si O Si Si O O O Si O O O O O Si O Si O O O O O O Si O O Si Si Si O Si O O O O Si O O O Si O O Si Si Si O Si O O O Si O Si O O O Si O O O Si O O O Hf O Hf O O Hf O O O O O Hf Hf O O O O O O Hf O Hf O O O O Hf O O O O O O Hf Hf Hf Hf O O Hf O O O Hf Hf O O O Hf O O O Hf Hf Hf O Hf O O O Hf Hf O O Hf O O O O O Hf O O O O O Sr In O In In In O Sr O O O O In In", "tags": "0100101101011100000011111000011001011101100101010000111000100011111111112112211222121222121121121111222111121211222221222121222221211211121121111111111111111111111", "positions_angstrom": [[6.141, 8.973, 7.443], [1.553, 4.292, 13.618], [9.391, 1.949, 9.202], [10.166, 5.298, 6.396], [1.033, 7.619, 9.868], [6.963, 2.756, 8.555], [8.335, 3.217, 9.359], [2.123, 1.311, 16.698], [1.742, 6.793, 5.624], [4.242, 8.587, 10.58], [8.683, 5.002, 7.003], [8.931, 0.393, 11.217], [8.143, 3.719, 12.578], [1.099, 0.175, 14.09], [5.403, 3.307, 6.597], [3.148, 7.397, 7.801], [1.824, 9.548, 8.126], [3.17, 6.574, 6.397], [3.683, 3.306, 8.575], [4.172, 9.455, 9.192], [5.534, 9.126, 11.406], [8.365, 2.195, 13.163], [0.357, 6.211, 14.805], [3.749, 3.338, 10.298], [4.41, 6.975, 10.335], [0.199, 6.823, 6.147], [8.494, 9.266, 6.719], [4.538, 7.1, 5.668], [6.724, 8.22, 5.147], [3.755, 1.863, 11.024], [3.999, 5.524, 13.308], [7.877, 6.436, 6.781], [0.592, 8.653, 8.713], [2.597, 4.174, 11.118], [10.077, 9.801, 9.196], [9.042, 0.428, 9.628], [1.503, 7.756, 11.424], [5.792, 9.714, 12.922], [7.638, 0.006, 8.957], [0.111, 4.688, 14.305], [5.671, 8.446, 13.914], [3.407, 5.007, 6.648], [8.854, 4.558, 8.576], [1.855, 6.379, 12.138], [5.357, 8.448, 6.086], [9.465, 4.554, 13.09], [4.016, 9.436, 6.428], [6.125, 6.123, 15.23], [8.147, 7.855, 5.937], [7.968, 3.675, 6.317], [6.979, 1.038, 6.609], [7.304, 10.127, 7.43], [3.608, 1.534, 12.675], [5.44, 5.73, 10.061], [4.712, 0.395, 13.111], [4.506, 4.257, 7.564], [0.11, 7.644, 7.549], [5.345, 5.358, 8.477], [7.318, 10.308, 13.138], [3.329, 9.028, 7.876], [9.567, 7.525, 5.169], [6.842, 2.643, 6.945], [8.176, 3.564, 10.932], [9.954, 0.265, 13.644], [2.821, 8.735, 11.401], [8.639, 0.651, 12.752], [5.053, 4.274, 10.683], [1.011, 1.031, 15.514], [6.779, 6.252, 10.865], [2.62, 4.974, 12.564], [0.048, 8.228, 12.043], [1.854, 2.708, 17.468], [10.241, 3.59, 23.851], [3.189, 9.184, 18.661], [8.634, 10.04, 18.363], [10.239, 10.28, 22.326], [4.989, 9.162, 22.038], [4.919, 0.024, 18.391], [4.947, 6.592, 19.735], [4.988, 6.44, 21.839], [4.99, 3.91, 22.029], [6.737, 3.59, 23.848], [6.662, 2.532, 20.152], [8.489, 9.165, 22.033], [4.89, 1.454, 19.83], [6.739, 5.028, 22.319], [10.242, 6.396, 23.791], [10.237, 1.146, 23.802], [6.778, 5.228, 20.203], [1.488, 9.16, 22.034], [10.265, 5.292, 20.204], [3.333, 5.215, 20.133], [1.488, 7.688, 23.422], [6.318, 2.455, 15.432], [3.387, 4.077, 18.238], [8.49, 3.915, 22.037], [7.574, 1.947, 17.853], [10.036, 7.921, 19.795], [7.851, 7.62, 17.823], [5.53, 1.129, 16.618], [4.997, 1.189, 21.842], [8.489, 6.442, 21.836], [3.236, 8.836, 23.853], [6.758, 0.007, 20.174], [3.06, 7.73, 19.98], [1.819, 0.295, 17.982], [6.69, 3.805, 18.635], [1.489, 2.441, 23.427], [6.662, 9.165, 18.598], [4.988, 7.689, 23.425], [5.16, 5.174, 18.292], [8.384, 4.699, 18.244], [10.241, 5.026, 22.319], [3.24, 6.393, 23.795], [1.494, 6.437, 21.837], [10.237, 8.837, 23.85], [3.239, 10.274, 22.324], [9.886, 8.439, 17.744], [6.738, 6.396, 23.794], [6.739, 8.838, 23.851], [8.49, 1.195, 21.842], [1.348, 1.475, 19.67], [1.491, 3.908, 22.033], [10.178, 2.488, 19.019], [3.24, 3.587, 23.85], [3.24, 5.026, 22.32], [8.488, 7.692, 23.421], [4.991, 2.442, 23.424], [3.242, 1.145, 23.794], [8.505, 1.187, 19.604], [1.485, 1.188, 21.844], [3.587, 0.99, 16.11], [3.166, 0.008, 20.226], [6.739, 10.28, 22.326], [8.511, 6.402, 19.572], [10.311, 0.264, 20.242], [6.506, 9.846, 16.466], [8.49, 2.442, 23.428], [2.11, 0.888, 13.036], [5.006, 2.596, 18.029], [6.744, 1.148, 23.802], [3.144, 2.552, 19.779], [6.697, 7.728, 20.005], [1.232, 6.657, 19.583], [1.785, 5.32, 18.051], [4.821, 8.02, 18.148], [10.1, 6.46, 17.908], [3.882, 2.878, 13.451], [1.356, 9.122, 14.387], [2.666, 6.544, 15.801], [6.137, 6.418, 13.164], [3.681, 4.453, 16.231], [5.077, 4.027, 14.748], [8.743, 7.113, 11.252], [7.063, 7.906, 15.721], [10.162, 3.798, 15.602], [8.813, 1.731, 15.81], [1.549, 8.191, 17.87], [6.781, 4.352, 13.122], [9.129, 8.633, 15.795], [8.172, 7.315, 13.191], [10.068, 7.981, 14.101], [10.403, 4.299, 17.74]]}, "structure_after_r2SCAN": {"cell_angstrom": [10.5, 10.5, 29.0], "elements": "O O O O O O Si Si O Si Si O Si Si O O O Si O O O O O Si O Si O O O O O O Si O O Si Si Si O Si O O O O Si O O O Si O O Si Si Si O Si O O O Si O Si O O O Si O O O Si O O O Hf O Hf O O Hf O O O O O Hf Hf O O O O O O Hf O Hf O O O O Hf O O O O O O Hf Hf Hf Hf O O Hf O O O Hf Hf O O O Hf O O O Hf Hf Hf O Hf O O O Hf Hf O O Hf O O O O O Hf O O O O O Sr In O In In In O Sr O O O O In In", "tags": "0100101101011100000011111000011001011101100101010000111000100011111111112112211222121222121121121111222111121211222221222121222221211211121121111111111111111111111", "positions_angstrom": [[6.141, 8.973, 7.443], [1.296, 4.271, 13.526], [9.391, 1.949, 9.202], [10.166, 5.298, 6.396], [0.998, 7.572, 9.826], [6.963, 2.756, 8.555], [8.335, 3.207, 9.332], [1.789, 1.581, 16.494], [1.742, 6.793, 5.624], [4.191, 8.616, 10.602], [8.683, 5.002, 7.003], [8.779, 0.444, 11.192], [7.982, 3.804, 12.493], [0.912, 0.317, 13.965], [5.403, 3.307, 6.597], [3.148, 7.397, 7.801], [1.824, 9.548, 8.126], [3.17, 6.574, 6.397], [3.683, 3.306, 8.575], [4.172, 9.455, 9.192], [5.342, 9.387, 11.432], [8.319, 2.336, 13.141], [0.191, 6.387, 14.596], [3.734, 3.377, 10.258], [4.602, 7.03, 10.442], [0.199, 6.823, 6.147], [8.494, 9.266, 6.719], [4.538, 7.1, 5.668], [6.724, 8.22, 5.147], [3.733, 1.888, 10.96], [3.888, 5.608, 13.257], [7.877, 6.436, 6.781], [0.592, 8.653, 8.713], [2.518, 4.151, 10.998], [10.077, 9.801, 9.196], [9.034, 0.427, 9.626], [1.444, 7.578, 11.39], [5.566, 9.945, 12.947], [7.638, 0.006, 8.957], [-0.069, 4.856, 14.17], [5.405, 8.633, 13.874], [3.407, 5.007, 6.648], [8.854, 4.558, 8.576], [1.817, 6.214, 12.06], [5.357, 8.448, 6.086], [9.304, 4.816, 12.81], [4.016, 9.436, 6.428], [5.877, 6.283, 15.203], [8.147, 7.855, 5.937], [7.968, 3.675, 6.317], [6.979, 1.038, 6.609], [7.304, 10.127, 7.43], [3.395, 1.694, 12.584], [5.55, 5.734, 10.047], [4.52, 0.665, 13.191], [4.506, 4.257, 7.564], [0.11, 7.644, 7.549], [5.345, 5.358, 8.477], [7.091, 10.539, 13.138], [3.329, 9.028, 7.876], [9.567, 7.525, 5.169], [6.842, 2.643, 6.945], [8.083, 3.55, 10.879], [9.777, 0.248, 13.511], [2.736, 8.618, 11.375], [8.461, 0.764, 12.708], [5.033, 4.317, 10.681], [0.703, 1.26, 15.295], [7.003, 6.211, 10.609], [2.589, 4.744, 12.572], [-0.091, 7.95, 11.991], [1.447, 2.967, 17.234], [9.76, 3.819, 23.616], [2.757, 9.435, 18.457], [8.184, 10.308, 18.148], [9.758, 10.51, 22.091], [4.508, 9.392, 21.803], [4.478, 0.27, 18.164], [4.481, 6.86, 19.523], [4.507, 6.67, 21.604], [4.509, 4.14, 21.794], [6.256, 3.82, 23.614], [6.214, 2.782, 19.93], [8.008, 9.395, 21.798], [4.433, 1.702, 19.612], [6.258, 5.258, 22.084], [9.76, 6.626, 23.556], [9.756, 1.376, 23.568], [6.317, 5.479, 19.967], [1.007, 9.39, 21.799], [9.812, 5.49, 19.942], [2.796, 5.49, 19.893], [1.007, 7.918, 23.188], [5.965, 2.676, 15.178], [2.915, 4.319, 18.068], [8.009, 4.145, 21.802], [7.018, 2.118, 17.622], [9.583, 8.14, 19.646], [7.446, 7.883, 17.643], [5.215, 1.383, 16.444], [4.516, 1.419, 21.607], [8.008, 6.672, 21.601], [2.755, 9.066, 23.618], [6.289, 0.256, 19.938], [2.638, 8.001, 19.789], [1.425, 0.546, 17.739], [6.213, 4.07, 18.435], [1.008, 2.671, 23.192], [6.206, 9.414, 18.385], [4.507, 7.919, 23.191], [4.677, 5.43, 18.099], [7.905, 4.933, 17.981], [9.76, 5.256, 22.085], [2.758, 6.623, 23.56], [1.012, 6.667, 21.602], [9.756, 9.067, 23.615], [2.758, 10.504, 22.09], [9.506, 8.726, 17.678], [6.257, 6.626, 23.559], [6.258, 9.068, 23.616], [8.009, 1.424, 21.607], [0.899, 1.702, 19.453], [1.01, 4.138, 21.798], [9.698, 2.674, 18.667], [2.759, 3.817, 23.615], [2.759, 5.256, 22.085], [8.007, 7.922, 23.186], [4.51, 2.672, 23.189], [2.76, 1.375, 23.559], [8.032, 1.428, 19.408], [1.004, 1.418, 21.61], [3.245, 1.294, 15.89], [2.685, 0.275, 19.985], [6.258, 10.51, 22.092], [8.06, 6.626, 19.365], [9.851, 0.508, 19.991], [6.133, 10.08, 16.254], [8.008, 2.672, 23.193], [1.911, 1.015, 12.881], [4.544, 2.868, 17.815], [6.262, 1.377, 23.567], [2.677, 2.804, 19.573], [6.206, 7.983, 19.777], [0.831, 6.86, 19.399], [1.337, 5.581, 17.808], [4.35, 8.257, 17.888], [9.658, 6.726, 17.71], [3.48, 3.201, 13.186], [1.227, 9.278, 14.294], [2.397, 6.903, 15.737], [5.875, 6.577, 13.165], [3.225, 4.719, 16.041], [4.777, 4.299, 14.792], [8.752, 6.629, 11.632], [6.821, 8.131, 15.588], [9.761, 4.021, 15.383], [8.565, 1.852, 15.828], [1.117, 8.438, 17.7], [6.683, 4.549, 12.991], [8.859, 8.939, 15.669], [7.894, 7.516, 13.246], [9.874, 8.221, 14.074], [9.939, 4.585, 17.546]]}, "run_times": ["melt and quench of 2 cells with the learned potential PET-MAD, 64 runs (163 atoms): 2,027 to 4,912 s each on 4 vCPUs (AMD EPYC, Intel Xeon).", "r²SCAN relaxation, 127 runs (163 atoms): 136 to 1,043 s each on 16 vCPUs (AMD EPYC, Intel Xeon).", "HSE06 single point, 4 runs (163 atoms): 420 to 833 s each on 16 vCPUs (AMD EPYC, Intel Xeon)."]}